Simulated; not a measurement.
{"formula": "TaMoO4", "space_group": "I4_1md", "property": "band gap", "method": {"name": "HSE06, without phonons or spin–orbit coupling", "program": "dft", "known_error": "In our one test on a magnet of a 4d or 5d metal HSE06's gap was about 2 eV wider than the measured one, and in 44 magnetic insulators of 3d metals it missed by 0.7 eV on average."}, "notes": ["Those differ slightly, which adds to the error of any difference between the runs, and can by itself fail a check.", "The least direct gap is taken within one spin.", "Spin–orbit coupling, which is left out, may change this gap.", "An atomic sphere holds only a third to three quarters of a 4d or 5d ion's spin.", "Coordinates of k are in the reciprocal axes of the conventional cell.", "The remaining notes are on the crystal's structure and ground state.", "The gap in r²SCAN+U may be too narrow, but a U on Mo or W can also open a gap in a crystal that is really a metal.", "r²SCAN+U can choose the wrong magnetic order, or give one to a crystal that really has none.", "A U can give moments to a compound with one d electron that really has none, as it does the metal SrVO₃, and VO₂, whose ions really pair."], "caution": "Some of these results are doubtful; see the notes after them.", "structure": {"cell": {"a": 6.888, "c": 5.902}, "sites": [["Ta", "4a", 0, 0, 0], ["Mo", "4a", 0, 0, 0.4732], ["O", "8b", 0, 0.2853, 0.47], ["O", "8b", 0, 0.2933, 0.9969]], "relaxed_in": "r²SCAN+U (U = 2.7 eV on Mo)", "starting_structure": "a guess, made by putting other elements into another crystal's structure, and relaxing or resizing it with learned potentials"}, "values": {"band_gap_eV": 0.44, "gap_type": "between opposite spins", "valence_top_at": "zone-boundary point k = (0.5, 0, 0.5)", "conduction_bottom_at": "Γ", "least_direct_gap_eV": 1.08, "least_direct_gap_at": "zone-boundary point k = (0.5, 0, 0.5)", "band_gap_with_spin_orbit_eV": null, "sizes_of_the_largest_moments_within_atomic_spheres_μB": {"Mo": 0.55}}, "ground_state": {"method": "r²SCAN+U", "program": "dft", "energy_above_hull_meV_per_atom": 205, "band_gap_eV": 0.62, "band_gap_with_spin_orbit_eV": 0.62, "magnetic_order": "ferromagnetic"}, "notes_on_the_results": {"notes": ["The valence top is in the minority spin, and the conduction bottom in the other.", "HSE06 can hold up moments and open a false gap in a compound of a 4d or 5d metal that is really a metal, as many ruthenates and molybdates are.", "HSE06 with spin–orbit coupling isn't set up here for magnets. The change that the coupling makes in r²SCAN+U would leave a gap of 0.44 eV, but what it does to this partly filled shell there needn't hold in HSE06.", "The remaining notes are on the crystal's structure and ground state.", "The crystal lies 205 meV per atom above another structure of this formula, one from our own calculations in space group P-42_1m.", "The gap depends on the magnetic order: on the k-points of the final runs in r²SCAN+U, an order with opposed spins at +5.3 meV per Mo has a gap about 0.4 eV wider than the given order's."]}, "run_times": {"this_property": ["HSE06 single point with band energies (12 atoms, 45 k-points, bands at 4 k-points, spin-polarised): 44 s on 16 vCPUs (AMD EPYC).", "PBEsol+U single point, 2 runs (12 atoms, 3×3×3 k-mesh, spin-polarised): 6 to 7 s each on 4 vCPUs (AMD EPYC).", "PBEsol+U search for the lowest filling of the orbitals (12 atoms, 3×3×3 k-mesh, spin-polarised, light settings): 56 s on 4 vCPUs (AMD EPYC).", "HSE06 single point with band energies (12 atoms, 45 k-points, bands at 4 k-points, spin-polarised): 5.7 min on 16 vCPUs (AMD EPYC).", "Together these used 1.8 vCPU-hours."]}}